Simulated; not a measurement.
{"formula": "VFePd4", "space_group": "P4/mmm", "property": "magnetic ground state among collinear orders", "method": {"name": "r²SCAN", "program": "dft", "known_error": "On metals of V to Ni other than oxides and halides in our tests, it told rightly whether a magnet has a net moment or is an antiferromagnet in 82 of 96, made strong magnets' net moments 14% too large on average, and gave moments to 13 of 22 that have no magnetic order. Its competing phases and elements may have used any of our builds. Put on one zero, their energies agreed within 0.13 meV per atom in nine of ten, but about one magnetic run in fifty ended in another state."}, "notes": ["The moments are spins alone, and a site's is that within a sphere whose radius is about 0.4 of its atom's shortest bond.", "A label such as Pd1 counts that element's sites, in the structure's order.", "r²SCAN puts the magnetic metals Cr, Fe and Co too low in energy beside many of their compounds, so one that has been made can seem unstable, most of all where that element is among its competing phases.", "Plain r²SCAN's moments in the antiferromagnetic metals that we tested were about right where the measured ones are large, but 1 to 2 μB too high where those are about 2 μB or less. Plain r²SCAN also gives moments, small or large, to many metals that have no magnetic order."], "caution": "Some of these results are doubtful; see the notes after them.", "values": {"magnetic_order": "antiferromagnetic", "kind_of_order_is_decided_in_this_method": true, "net_moment_μB_per_formula_unit": 0.0, "site_moments_μB": {"V": [1.62, -1.62], "Fe": [3.35, -3.35], "Pd1": [0.31, -0.31, 0.28, -0.28], "Pd2": [0.04, -0.04]}, "list_of_orders": [{"order": "the ground state's order (spins opposed in half of the V–V pairs at 2.77 Å, none of the Fe–Fe pairs at 2.77 Å and half of the Fe–V pairs at 5.96 Å)", "energy_meV_per_magnetic_atom": -37}, {"order": "spins opposed in all of the V–V pairs at 2.77 Å, none of the Fe–Fe pairs at 2.77 Å and half of the Fe–V pairs at 5.96 Å", "energy_meV_per_magnetic_atom": -12.9}, {"order": "spins opposed in none of the V–V pairs at 2.77 Å, none of the Fe–Fe pairs at 2.77 Å and half of the Fe–V pairs at 5.96 Å", "energy_meV_per_magnetic_atom": -1.6}, {"order": "parallel spins", "energy_meV_per_magnetic_atom": 0}, {"order": "Fe opposed to V (spins opposed in none of the V–V pairs at 2.77 Å, none of the Fe–Fe pairs at 2.77 Å and all of the Fe–V pairs at 5.96 Å)", "energy_meV_per_magnetic_atom": 8.4}]}, "structure": {"cell": {"a": 2.752, "c": 11.384}, "sites": [["V", "1a", 0, 0, 0], ["Fe", "1d", 0.5, 0.5, 0.5], ["Pd", "2g", 0, 0, 0.344], ["Pd", "2h", 0.5, 0.5, 0.1616]], "relaxed_in": "r²SCAN", "starting_structure": "a calculated one from the Alexandria database"}, "ground_state": {"method": "r²SCAN", "program": "dft", "energy_above_hull_meV_per_atom": 32}, "notes_on_the_results": {"notes": ["By their coarse meshes of k-points, the list's energies can be several meV off.", "Spins are opposed in half of the V–V pairs at 2.75 Å and in none of the Fe–Fe pairs at 3.89 Å.", "This is the lowest state found from nine collinear starts. The list's distances and energies, per V or Fe atom, are from rougher runs with fewer k-points, on the structure relaxed from parallel spins. With the two compared states relaxed and with the full k-points, this state lies 40 meV per V or Fe atom below parallel spins. The list leaves out further states, from +39 up.", "In its magnetic order, a distortion strains the crystal by up to 0.4%, which is averaged out in the structure that is given."]}}